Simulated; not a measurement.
{"formula": "SrFeF5", "space_group": "Immm", "property": "effective masses", "method": {"name": "r²SCAN+U without spin–orbit coupling or phonons, as the bare bands' conductivity masses, averaged over each edge's carriers at 300 K", "program": "The DFT code and BoltzTraP2 26.3.1"}, "notes": ["A carrier's mass is the harmonic mean over directions.", "The distance to the next band is the least at one k-point, among the states within 0.1 eV of the edge.", "The moments are held in their order, which a real crystal may have lost at 300 K. Another order, even of nearly the same energy, can halve or double a heavy mass.", "Values are capped at 50 mₑ. A heavier mass is only rough, and the interpolation's noise can make it far too light.", "These masses can depend strongly on the U, and with the same U two codes differed by a quarter in one of our tests. Real carriers in such a crystal may hop as small polarons, which are left out.", "The remaining notes are on the crystal's structure and ground state.", "In our tests on five chlorides and bromides, the gap in r²SCAN with a U was up to 1.5 eV too narrow. We have tested no fluoride, whose gap may be several eV too narrow.", "r²SCAN+U can choose the wrong magnetic order, or give one to a crystal that really has none."], "caution": "Some of these results are doubtful; see the notes after them.", "structure": {"cell": {"a": 3.977, "b": 6.771, "c": 8.512}, "sites": [["Sr", "2a", 0, 0, 0], ["Fe", "2c", 0.5, 0.5, 0], ["F", "2d", 0.5, 0, 0.5], ["F", "4h", 0, 0.2882, 0.5], ["F", "4i", 0, 0, 0.2782]], "relaxed_in": "r²SCAN+U (U = 2.5 eV on Fe)", "starting_structure": "a calculated one from the Open Quantum Materials Database"}, "values": {"electron_mass_mₑ": "over 50", "electron_masses_by_direction_mₑ": {"along b": "over 50", "along a": "over 50", "along c": "over 50"}, "electron_density_of_states_mass_mₑ": 38, "effective_density_of_conduction_states_at_300_K_per_cm3": 5.8e+21, "distance_to_the_next_conduction_band_of_its_spin_eV": 0.11, "hole_mass_mₑ": 2.4, "hole_masses_by_direction_mₑ": {"along c": 0.9, "along a": 15, "along b": 21}, "hole_density_of_states_mass_mₑ": 10, "effective_density_of_valence_states_at_300_K_per_cm3": 8.4e+20, "distance_to_the_next_valence_band_of_its_spin_eV": 0.7}, "ground_state": {"method": "r²SCAN+U", "program": "dft", "energy_above_hull_meV_per_atom": 45, "magnetic_order": "antiferromagnetic"}, "notes_on_the_results": {"notes": ["Electrons: 68 mₑ along b, 120 along a and 14000 along c, with a harmonic mean of 130. Their density-of-states mass, with all bands and valleys, is 37.5 mₑ. At the edge's own wavevector, the next band of its spin lies 0.14 eV higher. Among the states within 0.1 eV of the edge, that vertical distance falls to about 0.11 eV.", "The magnetic cell is twice as large as the crystal's primitive cell. That folds the bands, so the next band can be the same one, brought from another wavevector.", "The remaining notes are on the crystal's structure and ground state.", "The crystal's relaxation began in space group C2/m with 7 atoms in the primitive cell, and ended within 0.03 Å of the higher symmetry of space group Immm.", "The crystal lies 45 meV per atom above another structure of this formula, a measured one (COD 1525539) in space group P2_1/c."], "on_the_method": {"known_error": "We have no test on magnets or on bands as narrow as its electrons', whose masses depend strongly on the functional and the U, and whose real carriers often hop as small polarons."}}, "run_times": {"this_property": ["r²SCAN+U single point with band energies, 6 runs (14 atoms, 225 k-points, spin-polarised): from 20 s (bands at 2 k-points) to 47 s (bands at 264 k-points) on 16 vCPUs (AMD EPYC), summing to 3.2 min.", "BoltzTraP2, band interpolation and Boltzmann transport (14 atoms, 8 bands, 650 irreducible k-points): 11 s on 4 vCPUs (Intel Xeon).", "Together these used 52 vCPU-minutes."]}}